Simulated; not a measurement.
{"step": "Zr(CH3)2* → Zr(CH2)(CH3)* + H*", "face": "ZrSi₂(021)", "about": "Part of a network of reactions for the thermal atomic layer deposition of ZrSi2 on itself. The slab was cut from the crystal at rev-vdW-DF2's lattice (a = 3.698, b = 14.789, c = 3.674 Å), and is 8.9 Å thick, with its lowest 56% of atoms held and Si outermost. In rev-vdW-DF2 it had the lowest surface energy, by only 2.8%, of 36 endings of 9 low-index faces that aren't polar, each in its smallest cell, at chemical potentials midway between those of the film's equilibria with its two neighbouring solids. In rev-vdW-DF2's tests of this slab with Cl, CO and an adatom, a finer k-mesh than the energies' moved an energy of adsorption by up to 0.02 eV (1.3%), a wider cell (where the site was the same) by 0.03 eV (2.3%), and more held layers by 0.10 eV (7.1%), where the percentages are of those energies' mean size. By rev-vdW-DF2's static energies this ending would take up more Si even at the film's Si-poor limit, so a lone fragment here binds to a face that would probably be partly covered.", "method": "Plane-wave PAW DFT in our DFT code. rev-vdW-DF2 made the structures and vibrations, from starts that learned potentials proposed, and r²SCAN+rVV10, optB88-vdW and RPBE are single points on those structures. optB88-vdW is close kin to rev-vdW-DF2, so their agreement shows little, and RPBE has no dispersion, so it binds large fragments too weakly. A star marks what is adsorbed. Each fragment is alone in its cell on a clean face, where a film that grows is crowded and rough. Energies are electronic, with no zero-point energy unless they say so. The slab is Zr18Si36, with its lowest 30 atoms held, in a cell of 0.92 nm² by 25 Å, with a dipole correction. Its k-mesh is 2×2 shifted for structures and 3×3 for energies, which are extrapolated from a Gaussian smearing of 0.2 eV. Each energy had a search for lower electronic states. rev-vdW-DF2's also tested for a magnet, and the other methods have spin only where it found one. Wavenumbers are with the slab held still, so by the reduced mass the stretch of a bond to one of its atoms is too low, by up to about half where that atom is much the lighter. Reactants and products are each at their lowest found, and apart, from runs that aren't among those timed here. Atoms count as bonded within 1.22 times the sum of their covalent radii plus 0.1 Å, and hollows of different stacking aren't told apart.", "search": "The learned potential PET-MAD began 18 scans and 40 guesses with the bonds half made, and refined the lowest, which it also tried at 24 other places. Another learned potential climbed from 32 copies of the lowest tops. DFT tried 2 of the lowest paths, and a lower one may exist. Moves between sites and conformers are taken to be faster than the step. One calculator jumped between all these structures, which is the likely cause of any warning on its trajectory's energy.", "known_errors": ["Against 15 barriers of small molecules on Ru, Rh, Ir and NiAl, derived from measurements (three are those of functionals that match molecular beams, one of them RPBE), the mean absolute error was 0.41 eV (46% of the mean size) in rev-vdW-DF2, 0.50 (55%) in r²SCAN+rVV10, 0.35 (39%) in optB88-vdW and 0.16 (18%) in RPBE. On average rev-vdW-DF2 put the 7 from the gas 0.56 eV (77%) too low, the 5 splittings on the surface 0.29 eV (31%) too low and the 3 recombinations 0.28 eV (22%) too high. In rev-vdW-DF2, 29 differences between them of over 0.2 eV (0.87 on average) were 58% off, and 86% had the right sign. So rev-vdW-DF2 missed our pass mark (0.2 eV and 25%, with differences under 50% off and 85% right in sign). RPBE met it. Trends between faces are barely tested. No measured case had a halogen, a precursor or a large ligand, or was on Mo or a silicide.", "In all 26 whole reactions that were checked against tabulated enthalpies (of metal halides, carbonyls and RuO₄), all four methods put the way from the gaseous precursor to the film too far uphill, by a mean 1.6 to 1.9 eV a molecule (47% to 57% of the mean size). Their spread doesn't show this error, and how it's shared among the steps is unknown.", "A random 162 steps were searched again on PET-MAD alone, about three times as hard and from another seed. In rev-vdW-DF2 its top was over 0.1 eV lower (about 14% of a typical barrier) in 24, and that much higher in 11. Only 10 of the lower ones were converged saddles that lead to the products, and those were at most 0.5 eV lower.", "As a test of the program alone, VASP made r²SCAN+rVV10 single points on the same structures for 1099 steps of smaller fragments without spin. Its barriers differed from our DFT code's by a mean 0.004 eV (0.6% of their mean size), and by at most 0.03."], "outcome": "The top is a saddle that was converged on DFT's forces, with a negative curvature along its mode. DFT relaxations from its two sides gave the structures before and after it. Those could stop at 0.05 eV/Å, so either may be a shelf and no true minimum.", "top_above_the_reactants_eV": {"rev-vdW-DF2": 0.72, "r²SCAN+rVV10": 0.78, "optB88-vdW": 0.81, "RPBE": 0.86, "range": "0.14 eV, 18% of their mean size (0.09 eV without RPBE)"}, "reaction_energy_eV": {"rev-vdW-DF2": -0.71, "r²SCAN+rVV10": -0.84, "optB88-vdW": -0.65, "RPBE": -0.58, "range": "0.26 eV, 37% of their mean size (0.19 eV without RPBE)", "signs": "agree"}, "rates": {"about": "By transition-state theory, at kT/h over the highest in free energy of the top and the two sides, with no tunnelling, diffusion or count of equivalent paths. Where two fragments meet, a constant is per site, and is to be multiplied by both coverages. The adsorbate's atoms vibrate harmonically on a rigid slab, with imaginary modes and those under 50 cm⁻¹ raised to that, which understates the entropy of what is loosely bound.", "°C": [200, 300, 400], "forward": {"rev-vdW-DF2_zero_point_change_to_the_top_eV": -0.13, "rev-vdW-DF2_prefactor_over_the_top_at_300_°C_per_s": "1.1e+12", "log10_rate_constant_per_s": {"rev-vdW-DF2": [5.7, 6.8, 7.6], "r²SCAN+rVV10": [5.1, 6.3, 7.2], "optB88-vdW": [4.8, 6.0, 6.9], "RPBE": [4.3, 5.6, 6.6], "range": [1.4, 1.2, 1.0], "range_without_RPBE": [0.9, 0.8, 0.7]}}, "backward": {"rev-vdW-DF2_zero_point_change_to_the_top_eV": -0.01, "rev-vdW-DF2_prefactor_over_the_top_at_300_°C_per_s": "4.5e+12", "log10_rate_constant_per_s": {"rev-vdW-DF2": [-2.4, 0.2, 2.1], "r²SCAN+rVV10": [-4.5, -1.5, 0.6], "optB88-vdW": [-2.9, -0.2, 1.8], "RPBE": [-2.6, 0.1, 2.0], "range": [2.1, 1.7, 1.5], "range_without_RPBE": [2.1, 1.7, 1.5]}}}, "in_rev-vdW-DF2": {"apart": {"Zr(CH3)2*": "Zr to 3 Si and 3 Zr; C to 1 Zr", "Zr(CH2)(CH3)*": "Zr to 3 Si and 3 Zr; C to 1 Si and 2 Zr; H to 1 Zr", "H*": "H to 1 Si and 1 Zr"}, "along_the_path": {"before": {"eV_against_the_top_on_the_structures_mesh": -0.49, "parting_C2–H5_Å": 1.13, "bonded": "Zr to 4 Si and 2 Zr; C to 1 Si and 1 Zr; H to 1 Zr"}, "top": {"eV_against_the_top_on_the_structures_mesh": 0.0, "parting_C2–H5_Å": 1.61, "bonded": "Zr to 4 Si and 2 Zr; C to 1 Si and 1 Zr; H to 1 Zr"}, "after": {"eV_against_the_top_on_the_structures_mesh": -0.51, "parting_C2–H5_Å": 2.65, "bonded": "Zr to 4 Si and 2 Zr; C to 1 Si and 1 Zr; H to 1 Si and 2 Zr"}}, "at_the_top": {"bonds_to_the_slab_Å": {"Zr1–Si(s)": [2.69, 2.78, 2.9, 3.06], "Zr1–Zr(s)": [3.08, 3.11], "C2–Si(s)": [1.98], "C2–Zr(s)": [2.46], "H5–Zr(s)": [2.01]}, "own_bonds_Å": {"Zr1–C2": 2.38, "C2–H3": 1.11, "Zr1–H4": 2.17, "C2–H4": 1.12, "Zr1–C6": 2.24, "C6–H7": 1.1, "C6–H8": 1.11, "C6–H9": 1.11}, "bader_charge_e": -0.13, "bader_charges_e": {"Zr1": 1.52, "C2": -1.05, "H3": 0.08, "H4": 0.02, "H5": -0.19, "C6": -0.51, "H7": 0.01, "H8": -0.01, "H9": -0.0}, "work_function_eV": {"clean": 4.95, "with_it": 4.5}, "d_band_centre_of_the_bonded_atoms_when_clean_eV": 1.3, "largest_move_of_a_slab_atom_Å": 0.18, "wavenumbers_cm-1": "1080i 58 88 118 139 148 164 324 341 345 365 473 500 510 700 816 934 1098 1350 1367 1377 1417 2735 2868 2890 2934 3002", "structure_Å": "Zr1 0.00 0.00 0.85; C2 -1.32 -1.99 0.86; H3 -1.61 -3.02 1.14; H4 -1.21 -1.49 1.86; H5 -2.87 -1.80 0.47; C6 -0.34 0.56 2.99; H7 -1.34 0.53 3.45; H8 0.35 -0.03 3.62; H9 0.00 1.61 3.02; Si(s) 0.51 -0.33 -1.99; Zr(s) -2.16 -0.87 -1.16; Zr(s) -0.03 2.34 -1.19; Si(s) 0.12 -2.46 -0.43; Si(s) 2.25 0.82 -0.36; Si(s) -2.43 1.68 0.04"}}, "run_times": ["a search for a fragment's poses with the learned potential PET-MAD (63 atoms): 326 s on 16 vCPUs (AMD EPYC).", "a search for a step's saddles with the learned potential PET-MAD (63 atoms): 391 s on 16 vCPUs (Intel Xeon).", "rev-vdW-DF2 search for a saddle and its ends in our DFT code, with the learned potential PET-MAD choosing the steps (63 atoms): 330 s on 16 vCPUs (Intel Xeon).", "rev-vdW-DF2 relaxation of a slab in our DFT code (54 atoms): 18 s on 16 vCPUs (AMD EPYC).", "rev-vdW-DF2 single point on a slab in our DFT code, with a search for lower electronic states, 3 runs (54 to 63 atoms): 11 to 107 s each on 16 vCPUs (AMD EPYC).", "r²SCAN+rVV10 single point on a slab in our DFT code, with a search for lower electronic states, 2 runs (54 to 63 atoms): 105 to 142 s each on 16 vCPUs (AMD EPYC, Intel Xeon).", "optB88-vdW single point on a slab in our DFT code, with a search for lower electronic states, 2 runs (54 to 63 atoms): 27 to 50 s each on 16 vCPUs (AMD EPYC, Intel Xeon).", "RPBE single point on a slab in our DFT code, with a search for lower electronic states, 2 runs (54 to 63 atoms): 16 to 18 s each on 16 vCPUs (AMD EPYC).", "searches for saddles and their ends with a learned potential, and not DFT (63 atoms): 19 s on one shared H100.", "rev-vdW-DF2 force constants of an adsorbate by finite differences in our DFT code, 2 runs (63 atoms): 393 to 634 s each on 16 vCPUs (Intel Xeon)."]}